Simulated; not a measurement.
{"formula": "Na3Sr3SbP2", "space_group": "P-62m", "property": "band gap", "method": {"name": "HSE06, without phonons or spin–orbit coupling, but for the values that name the coupling", "program": "dft", "known_error": "In our tests on 150 semiconductors to which it gave 1 to 4 eV, HSE06 missed the measured gap by 0.3 eV on average, and was up to about 1 eV too narrow in ionic ones."}, "notes": ["The change that spin–orbit coupling makes to the gap is from HSE06 made self-consistent with it.", "In our tests on 16 gaps under 4 eV, HSE06 with the coupling was 0.2 eV narrower than measured on average, and it can be 1 eV narrower in an ionic crystal."], "values": {"band_gap_eV": 1.56, "gap_type": "direct", "valence_top_at": "Γ", "conduction_bottom_at": "Γ", "least_direct_gap_eV": 1.56, "band_gap_with_spin_orbit_eV": 1.5, "least_direct_gap_with_spin_orbit_eV": 1.5}, "structure": {"cell": {"a": 7.796, "c": 4.607}, "sites": [["Na", "3f", 0.2542, 0, 0], ["Sr", "3g", 0.5678, 0, 0.5], ["Sb", "1b", 0, 0, 0.5], ["P", "2c", "1/3", "2/3", 0]], "relaxed_in": "r²SCAN+rVV10", "starting_structure": "a calculated one from the Open Quantum Materials Database"}, "ground_state": {"method": "r²SCAN+rVV10", "program": "dft", "energy_above_hull_meV_per_atom": 20, "band_gap_eV": 1.36, "band_gap_with_spin_orbit_eV": 1.31, "magnetic_order": "none"}, "run_times": {"this_property": ["HSE06 single point with band energies (9 atoms, 96 k-points, bands at 1 k-point): 24 s on 16 vCPUs (Intel Xeon).", "HSE06 single point (9 atoms, 36 k-points): 7 s on 16 vCPUs (Intel Xeon).", "HSE06+SOC single point (9 atoms, 36 k-points): 63 s on 16 vCPUs (Intel Xeon).", "Together these used 25 vCPU-minutes."]}}